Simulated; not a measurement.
{"formula": "Cs3Tm11Te18", "space_group": "C2/m", "property": "relaxed structure and formation energy", "method": {"name": "r²SCAN+rVV10", "program": "our DFT code"}, "notes": ["A learned potential took the relaxation's first steps, and DFT finished it. No distortion of lower symmetry was looked for, except any that an order of spins or orbitals brings, so the crystal may be unstable against one.", "The values with spin–orbit coupling rest on a further run, with no atom moved. All the others leave it out. In our tests on six compounds, our DFT code and VASP differed by 0.01 eV per atom on average in the coupling's effect on the formation energy.", "The hull is built from a list of measured and predicted phases of these elements, in the same method. Most of those were relaxed by a learned potential and then loosely by DFT, which in a few left the potential's cell as it was.", "A label such as Cs1 counts that element's sites, in the structure's order.", "The formation energy is relative to bcc Cs, hcp Tm (taken without spin, though weak 5d moments would lower that metal by about 25 meV per atom in r²SCAN with 4f frozen) and trigonal Te.", "Our list of phases has no other structure of this formula, so none was compared.", "Tm is calculated as trivalent, with its 4f electrons held in the core, so their moment and levels are left out. Its PAW file is pslibrary's, regenerated with an added f projector that was set by agreement with VASP.", "Holding 4f in the core leaves false steps in formation energy from one lanthanide to the next. The energy above the hull mostly cancels these steps. A frozen 4f shell overstates the lanthanides' contraction. In our r²SCAN tests against measured cells, insulators' volumes were typically 2% too large with Pr or Nd and 1 to 2% too small with Dy to Tm, against 0.5% too large with Y, La or Lu. Tm's empty 4f level may really lie below the conduction band, and narrow the gap.", "Without spin–orbit coupling, a narrow gap in r²SCAN+rVV10 of a compound of Sb, Te, Hg or Tl can be too wide as well as too narrow.", "With spin–orbit coupling a gap in r²SCAN+rVV10 is usually too narrow, so it needn't be nearer the real one than the gap without.", "Its values with spin–orbit coupling are our DFT code's without it, plus the changes that VASP finds in r²SCAN, since our DFT code can't add it with our PAW files that hold 4f electrons in the core."], "structure": {"cell": {"a": 26.596, "b": 4.321, "c": 20.099, "beta": 100.41}, "sites": [["Cs", "2a", 0, 0, 0], ["Cs", "4i", 0.3032, 0, 0.4094], ["Tm", "2d", 0, 0.5, 0.5], ["Tm", "4i", 0.0327, 0, 0.7596], ["Tm", "4i", 0.0929, 0, 0.3732], ["Tm", "4i", 0.2034, 0, 0.0714], ["Tm", "4i", 0.338, 0, 0.1824], ["Tm", "4i", 0.3463, 0, 0.775], ["Te", "4i", 0.0755, 0, 0.2182], ["Te", "4i", 0.0807, 0, 0.5167], ["Te", "4i", 0.1336, 0, 0.7169], ["Te", "4i", 0.2088, 0, 0.9221], ["Te", "4i", 0.2324, 0, 0.2236], ["Te", "4i", 0.3274, 0, 0.6195], ["Te", "4i", 0.3721, 0, 0.9303], ["Te", "4i", 0.4385, 0, 0.1379], ["Te", "4i", 0.4946, 0, 0.6502]], "relaxed_in": "r²SCAN+rVV10", "before_relaxation": {"source": "a calculated one from the Materials Project", "space_group": "C2/m", "cell": {"a": 26.814, "b": 4.357, "c": 20.331, "beta": 100.13}, "sites": [["Cs", "2a", 0, 0, 0], ["Cs", "4i", 0.3041, 0, 0.4084], ["Tm", "2d", 0, 0.5, 0.5], ["Tm", "4i", 0.0324, 0, 0.7588], ["Tm", "4i", 0.0928, 0, 0.3729], ["Tm", "4i", 0.2035, 0, 0.0711], ["Tm", "4i", 0.3377, 0, 0.1818], ["Tm", "4i", 0.3465, 0, 0.7753], ["Te", "4i", 0.0759, 0, 0.2193], ["Te", "4i", 0.0802, 0, 0.5153], ["Te", "4i", 0.134, 0, 0.7191], ["Te", "4i", 0.2089, 0, 0.9225], ["Te", "4i", 0.2318, 0, 0.2223], ["Te", "4i", 0.3284, 0, 0.6211], ["Te", "4i", 0.371, 0, 0.9292], ["Te", "4i", 0.4388, 0, 0.1402], ["Te", "4i", 0.4944, 0, 0.6498]]}}, "values": {"formation_energy_eV_per_atom": -1.652, "energy_above_hull_meV_per_atom": 0, "band_gap_eV": 1.16, "gap_is_direct": false, "least_direct_gap_eV": 1.22, "density_g_per_cm3": 6.66, "volume_Å3_per_atom": 35.5, "magnetic_order_without_4f_moments": "none", "formation_energy_with_spin_orbit_eV_per_atom": -1.636, "band_gap_with_spin_orbit_eV": 0.88, "least_direct_gap_with_spin_orbit_eV": 1.0, "dimensions_of_bonding": 3, "is_polar": false, "nearest_neighbours_Å": {"Tm–Te": 2.95, "Cs–Te": 3.84}, "neighbours": {"Cs1": "10 Te (4 at 4.06, 4 at 4.08 and 2 at 4.48 Å) and 2 Cs at 4.32 Å", "Cs2": "8 Te at 3.84 to 4.16 Å", "Tm1, Tm2, Tm4, Tm5 and Tm6": "6 Te at 2.95 to 3.17 Å [TmTe₆ octahedron, angles 83 to 98°]", "Tm3": "6 Te at 2.96 to 3.15 Å [TmTe₆ octahedron, angles 83 to 99°]", "Te1": "4 Tm (2 at 2.98, 1 at 2.99 and 1 at 3.07 Å) and 1 Cs at 4.48 Å", "Te2, Te7 and Te8": "3 Tm at 2.95 to 3.07 Å and 2 Cs at 3.84 to 4.08 Å", "Te3": "3 Tm at 2.96 Å and 2 Cs at 3.93 Å", "Te4 and Te9": "5 Tm at 3.03 to 3.17 Å", "Te5": "4 Tm (2 at 3.01, 1 at 3.02 and 1 at 3.07 Å) and 1 Cs at 3.87 Å", "Te6": "3 Tm (2 at 3.01 and 1 at 3.07 Å) and 3 Cs (2 at 4.04 and 1 at 4.16 Å)"}, "shortest_distances_of_other_pairs_Å": {"Tm–Tm": 3.86}, "lowest_mixture_of_other_formulas": [{"formula": "CsTm3Te5", "space_group": "Pnma", "share_of_atoms": 0.562, "formation_energy_eV_per_atom": -1.653, "structure_is_by_analogy": true}, {"formula": "CsTm5Te8", "space_group": "C2/m", "share_of_atoms": 0.438, "formation_energy_eV_per_atom": -1.647, "structure_is_from": "Alexandria"}], "energy_above_that_mixture_meV_per_atom": -2}, "notes_on_the_results": {"notes": ["Through its 6 Te, each Tm shares a face with 0 to 1 Tm, edges with 4 to 6 Tm, and corners with 2 to 6 Tm (Tm–Te–Tm 126 to 136°). That count leaves out Cs.", "The relaxed crystal is itself among the listed phases, one from the Materials Project, and the Materials Project or the COD lists a sample in its space group.", "No moments survive from a start with parallel spins.", "The band gap is indirect, from Γ to the zone-boundary point k = (1, 0, 0). At their nearest, the two edges' k-points lie 0.24 Å⁻¹ apart. The least direct gap lies at the zone-boundary point k = (1, 0, −0.5). Here k is in the reciprocal axes of the conventional cell.", "In VASP's r²SCAN, the gap with spin–orbit coupling is 0.90 eV, against 1.18 eV without it. Its band edges weren't searched for again with spin–orbit coupling, so its gap with that may be too wide."], "on_the_method": {"known_error": "On compounds with a large volume per atom in our tests, it missed measured formation enthalpies by 0.06 eV per atom and volumes by 1.7% on average. Its competing phases and elements may have used any of our builds. Put on one zero, their energies agreed within 0.13 meV per atom in nine of ten, but about one magnetic run in fifty ended in another state."}}, "run_times": {"relaxation_and_ground_state": ["The learned potential PET-OMat, first guess at the structure, which DFT may not use (32 atoms): 11 s on 4 vCPUs (AMD EPYC).", "Our DFT code, r²SCAN+rVV10 single point (32 atoms, 12 k-points, spin-polarised): 19 s on 16 vCPUs (AMD EPYC).", "Our DFT code, r²SCAN+rVV10 relaxation, 2 runs (32 atoms): 27 s (40 k-points, 2 steps) and 35 s (12 k-points, 6 steps) on 16 vCPUs (AMD EPYC).", "Our DFT code, r²SCAN+rVV10 single point with band energies, 4 runs (32 atoms, 12 k-points): from 18 s (bands at 11 k-points) to 31 s (bands at 33 k-points) on 16 vCPUs (AMD EPYC), summing to 98 s."]}}